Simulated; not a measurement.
{"film": "Ir", "face": "Ir(111)", "precursor": "IrF6", "co_reactants": ["N2H4"], "about": "A calculated cycle of thermal atomic layer deposition (ALD), in growth on one face of the film itself, so it says nothing of nucleation on another material. Its values are calculated, and use a measurement only where they say so. The precursor and the process may never have been tried, and volatility wasn't calculated. * marks an adsorbed species, (g) a gas and (s) a solid. Formulas show which atoms are joined, and no multiple bonds.", "caveat": "In rev-vdW-DF2's tests of this slab with Cl, CO and an adatom, a finer k-mesh than the energies' moved an energy of adsorption by up to 0.02 eV (1.0%), a wider cell (where the site was the same) by 0.05 eV (2.3%), and more held layers by 0.06 eV (2.9%), where the percentages are of those energies' mean size.", "series": ["Thermal ALD on Ir(111) with N2H4, in which the metal's precursor changes", "Thermal ALD on Ir(111) from IrF6, in which the co-reactant changes", "Thermal ALD from IrF6 and N2H4, in which the film or its face changes"], "conditions": "IrF6 at 10 Pa for 2 s, then N2H4 at 100 Pa for 10 s, each followed by 5 s in vacuum.", "method": {"slab": "The slab was cut from the crystal at rev-vdW-DF2's lattice (a = 3.859 Å), and is 11.1 Å thick, with its lowest 67% of atoms held.", "dft": "Plane-wave PAW DFT in our DFT code. Each adsorbed fragment and each step was calculated alone on a slab about 11 to 14 Å wide. Learned potentials proposed poses and paths, and rev-vdW-DF2 gave the structures and the adsorbates' harmonic vibrations. r²SCAN+rVV10, optB88-vdW and RPBE are single points on those. optB88-vdW is close kin to rev-vdW-DF2, so their agreement shows little. RPBE has no dispersion, and can leave a molecule unbound on those structures, which acts as a false barrier to its landing, so its kinetics means little for bulky precursors.", "network": "The steps were listed by rule: the loss of each ligand, the scissions of small fragments, chosen transfers of H and of ligands, and the ways to volatile products. A step outside that list may be faster. A metal complex or silane that any of our cycles doses is taken only in the pose in which it lands, even where a step makes it on the face. Some have a form that is lower by 0.2 to about 2 eV, so such a step can be far too slow.", "rates": "Harmonic transition-state theory, on the adsorbates' own modes less a saddle's lowest, with those under 50 cm⁻¹ raised to that, and ideal gases with their full entropy. There's no tunnelling, and equivalent paths count once. Diffusion and a molecule's landing in its adsorbed state are assumed to have no barrier. An atom joins or leaves a solid, with no barrier, as a bare adatom. On a flat face a lone one usually lies well above the solid, so the last ligand may leave more easily at a real step or island. A metal atom can also do so with one of the face's O, as at a kink, and in a further run with one halogen. Either can give etching, which may or may not be real. Where DFT's layers of a compound film's own elements, or of Al or Zn, gather into islands, atoms also pass straight between those and the solids, which can speed etching as well as growth, though a step's values are a lone adatom's. Other atoms first have to leave theirs.", "simulation": "Our own mean-field rate equations, with 15 sites a nm² and nothing fitted to measurements, ran from the clean face for up to 100 cycles. Residues can go on building up for thousands, so even a growth that isn't marked as still changing may later fall, or stop. By-products never return, one with a metal, Si or B but no C or H leaves no faster than its vapour pressure in that functional allows (where it isn't also a reactant, and the calculated solids and 100 Pa of O2 can make it up; RPBE's is often many powers of ten above the others', and can give false etching), and the face keeps its structure. In a cycle, residues stay on top and block the face, and a solid that their chemical potentials favour is only noted. The precursor was also run by itself, on the steps that all its cycles on this face share, and once more with its metal's carbides, nitrides, oxides and phosphides free to grow and one atomic layer of the film within reach. Any carbon of its own can also become graphite, with no barrier, in a third such run, and in no other. In those three its own O, and its N except on a nitride, are crowded as its other fragments are. No other solid has a surface of its own, so the model can miss the growth of an oxide that ends a real window. The cycles ended sooner only where they repeated exactly, or were very slow to integrate. Any others are marked as still changing if their deposit varied by over 5% plus 0.005 atoms a nm² in the last 30, unless they swing. A swing's mean can depend on the time steps. Bare foreign adatoms that are under 1e-20 a site name no solid, unless the face also holds islands of them, or bare carbon chains.", "crowding": "A fragment's binding weakens as in DFT's layers of it, or of one with the same two or more atoms other than H, and steeply beyond the densest, which a small cell can make too sharp for a large ligand. Any other, and NH3, is raised by the layer's spreading pressure times its van der Waals footprint, and if it's volatile by at most its binding. Any attraction in DFT's layers is left out, unless single atoms gather into islands. A gas with a calculated vapour pressure counts as volatile above 1e-4 Pa, a sharp switch that can itself start or stop the growth. Only this cycle's own layers lend their curves, so another cycle on this face may crowd the same fragment differently. A molecule that may lie on top of the layer takes almost no room, so one that evaporates slowly can pile up past a layer. A metal complex's saddle is raised as its reactants are, and any other by the mean of its two sides. There are no hydrogen bonds between unlike species, so NH3 and H2O are hindered too much. In 5678 of our rev-vdW-DF2 calculations of a fragment or a saddle in a layer of another, made after this rule was chosen, the mean rise was 0.52 eV, and 0.80 eV by this rule, whose mean error was 0.50 eV (77% of the rises' mean size). 40% of those layers were of O, CO, Cl or F, and 75% on pure metals. A full layer can jam, since a step's products need their whole size in it, which can give a false lack of growth. Growth can be very sensitive to those sizes: making one residue 7% smaller cut one cycle's a hundredfold, and giving fragments that differ only in H their own sizes, in place of one, moved some onsets by over 200 K, in several functionals alike. The model also assumes that H crowds only H, that bare metal atoms crowd only each other, that a co-reactant's own O, N, halogen, Si, B, Al or Zn species crowd only each other (but for O beside a halide or oxide precursor), and that all the rest crowd each other. In DFT's layers those groups do crowd each other. The assumption stands in for a real layer's defects and for reactions on top of it, so the groups' amounts can add up to more than a real face holds. One further run has a single group."}, "checks_against_measurements": ["This model missed our pass mark against published processes (70% of each outcome right, and temperatures within 50 K, better than guessing their median and 75% in order). So did an earlier version, whose cases guided its changes. It ran at its own doses, on flat faces, and is fitted to no case, but wasn't built blind to any. Growth counted, self-limited or not, at any temperature that the paper tried, unless one foreign solid stayed favoured. The figures are rev-vdW-DF2's. Its new cases are too few for a pass. Of 6 processes that grew the metal, it grew it in 3, but all of those are just old cases with one more dose. In 6 that grew an oxide or a nitride, it grew no metal, but nothing else either. For 7 precursors, its temperatures of decomposition were a mean 219 K from the published ones (42% of the absolute temperature; +162 K with its sign), or 120 K (23%; +40 K) if their carbon can become graphite, against 85 K for guessing their median. Many of the published ones are only upper bounds, and one is disputed. On the old cases, which are no test of the changes, it grew the metal in 19 of the 24 that did (RPBE in 4, and rev-vdW-DF2 in 2 if every adsorbate crowds every other), and wrongly in 3 of the 11 that didn't. It was off by 78 K (16%; +58 K) in 18 lowest reported temperatures of growth, against 47 K for guessing, and by 267 K (50%; +255 K) in 8 of decomposition, or 126 K (24%; +37 K) with graphite, against 86 K. Temperatures outside 50 to 650 °C count as those ends, and without graphite 9 of the 15 precursors didn't decompose below 650 °C. Most of the processes that grew the metal burn the ligands of Ru, Rh or Ir, and none confirms the model's growth from a chloride, or of a silicide or an aluminide.", "Against the tabulated enthalpies of 26 whole reactions of 12 precursors (halides, carbonyls and RuO₄), for each molecule of precursor, the mean absolute error was 1.57 eV (47% of the mean size) in rev-vdW-DF2, 1.59 (47%) in r²SCAN+rVV10, 1.94 (57%) in optB88-vdW and 1.76 (52%) in RPBE. Every one was too far uphill in every method, so the methods' spread doesn't show this error. VASP repeated three of them in all but RPBE, and was a further 0.05 to 0.36 eV uphill (2% to 13% of the error). In rev-vdW-DF2, 93 differences between them of over 0.3 eV (5.1 on average) were 15% off, and 95% had the right sign. So rev-vdW-DF2 missed our pass mark (0.5 eV and 15%). For 3 that burn two precursors' ligands, the mean absolute error was 5.53 eV (8.9% of the mean size) in rev-vdW-DF2, 4.46 (7.1%) in r²SCAN+rVV10, 5.67 (9.1%) in optB88-vdW and 4.88 (7.8%) in RPBE. So rev-vdW-DF2 missed our pass mark (the same).", "Against 15 barriers of small molecules on Ru, Rh, Ir and NiAl, derived from measurements (three are those of functionals that match molecular beams, one of them RPBE), the mean absolute error was 0.41 eV (46% of the mean size) in rev-vdW-DF2, 0.50 (55%) in r²SCAN+rVV10, 0.35 (39%) in optB88-vdW and 0.16 (18%) in RPBE. On average rev-vdW-DF2 put the 7 from the gas 0.56 eV (77%) too low, the 5 splittings on the surface 0.29 eV (31%) too low and the 3 recombinations 0.28 eV (22%) too high. In rev-vdW-DF2, 29 differences between them of over 0.2 eV (0.87 on average) were 58% off, and 86% had the right sign. So rev-vdW-DF2 missed our pass mark (0.2 eV and 25%, with differences under 50% off and 85% right in sign). RPBE met it. Trends between faces are barely tested. No measured case had a halogen, a precursor or a large ligand, or was on Mo or a silicide.", "Against 9 binding energies of H, O and small molecules on Ru, Rh and Ir, derived from measurements, the mean absolute error was 0.33 eV (29% of the mean size) in rev-vdW-DF2, 0.49 (43%) in r²SCAN+rVV10, 0.33 (29%) in optB88-vdW and 0.29 (25%) in RPBE. In rev-vdW-DF2, all of them were too strong. RPBE's error is mostly that of NH₃ and two alkanes, which it binds too weakly or not at all. In rev-vdW-DF2, 7 differences between them of over 0.2 eV (0.61 on average) were 25% off, and 100% had the right sign. So rev-vdW-DF2 missed our pass mark (0.2 eV and 25%, with differences under 50% off and 85% right in sign). Trends between faces are barely tested. No measured case had a halogen, a precursor or a large ligand, or was on Mo or a compound."], "this_network": {"fragments": 22, "steps": {"with a saddle": 31, "dropped, since a fragment of theirs falls apart by itself": 1}, "layers": 6}, "how_steps_are_given": "Each functional's list is the reaction energy and the barrier (electronic, in eV), and log10 of the rate constant per second at 200, 300 and 400 °C. All are for the bare face, and count from reactants that lie apart, so crowding changes them. A rate is the constant times each reactant's coverage, and a landing's is for one site at its dose's pressure. The bonds and the prefactor are rev-vdW-DF2's, and the prefactor goes with the electronic barrier at 300 °C. The lists of fastest steps rank only scissions, chosen transfers and desorption, and not additions or most other reverse steps, which may be faster.", "cycle": {"simulation": "rev-vdW-DF2's at 500 °C", "outcome": "self-limited growth", "its last cycle's balance for each Ir atom, to two figures, without traces but with side reactions, which an endless supply of gas can make huge": "32 IrF6(g) + 1.2e+06 N2H4(g) → Ir(s) + 0.048 IrF5(g) + 31 IrF4(g) + 91000 NHNH(g) + 2.2e+06 H2(g) + 1.1e+06 N2(g) + 130000 NH3(g) + 68 HF(g)", "route": "One closed route along that cycle's net flows, for one unit of Ir. Others run beside it, so its net reaction needn't be the balance.", "net": {"reaction": "IrF6(g) + 3/2 N2H4(g) → Ir(s) + 3/2 N2(g) + 6 HF(g)", "electronic energy, and free energy at 200, 300 and 400 °C with each gas at 1 bar, in eV": {"rev-vdW-DF2": [-6.31, -10.02, -10.71, -11.42], "r²SCAN+rVV10": [-5.99, -9.7, -10.4, -11.1], "optB88-vdW": [-6.1, -9.81, -10.5, -11.21], "RPBE": [-6.57, -10.28, -10.97, -11.68]}, "agreement": "The functionals agree on the sign at 300 °C, where they differ by up to 0.57 eV, or 5% of its mean size.", "by_other_methods": {"about": "Enthalpy at 298 K, partly from measurement. The gases and the solid's free atoms are in each method, in Gaussians, with rev-vdW-DF2's vibrations. The atoms condense by their elements' measured enthalpies of sublimation (CRC Handbook, 2000), and a compound forms from its elements in rev-vdW-DF2. It has no spin–orbit coupling, whose lowering of a heavy atom would put deposition further downhill. No rate or simulation uses it. Against the tabulated enthalpies of 12 reductions of gaseous halides and oxides by H₂, the mean absolute error was 0.46 eV (20% of the mean size) in ωB97M-V, 0.55 (23%) in ωB97M(2) and 0.35 (15%) in CCSD(T). So ωB97M-V missed our pass mark (0.5 eV and 15%). On the 26 reactions by which the slabs' methods were checked, the mean absolute error was 0.72 eV (21% of the mean size) in ωB97M-V, 0.85 (25%) in ωB97M(2) and 0.32 (9.4%) in CCSD(T). On the 3 that burn ligands, the mean absolute error was 1.68 eV (2.7% of the mean size) in ωB97M-V, 1.68 (2.7%) in ωB97M(2) and 0.32 (2.1%) in CCSD(T) (on the 1 that gave a value). No scored case had Rh or Ir.", "enthalpy_at_25_°C_eV": {"CCSD(T)": -9.38, "ωB97M-V": -8.62, "ωB97M(2)": -8.46}}}, "doses": [{"dose": "IrF6", "sum": "IrF6(g) → Ir(s) + 6 F*", "steps": [{"step": "IrF6(g) → IrF6*", "rev-vdW-DF2": [-2.34, 0.0, 3.7, 3.6, 3.6], "r²SCAN+rVV10": [-2.91, 0.0, 3.7, 3.6, 3.6], "optB88-vdW": [-2.52, 0.0, 3.7, 3.6, 3.6], "RPBE": [-1.21, 0.0, 3.7, 3.6, 3.6]}, {"step": "IrF6* → IrF5* + F*", "rev-vdW-DF2": [-0.72, 0.17, 10.6, 10.9, 11.2], "r²SCAN+rVV10": [-0.82, 0.16, 10.8, 11.1, 11.3], "optB88-vdW": [-0.66, 0.18, 10.5, 10.8, 11.1], "RPBE": [-0.29, 0.47, 7.4, 8.3, 8.9], "bonds_at_the_saddle": "Ir–F 2.58 Å", "log10_prefactor": 12.4}, {"step": "IrF5* → IrF4* + F*", "note": "In DFT further bonds parted beyond its top.", "rev-vdW-DF2": [-0.33, 0.43, 8.4, 9.2, 9.8], "r²SCAN+rVV10": [-0.21, 0.5, 7.7, 8.6, 9.3], "optB88-vdW": [-0.36, 0.43, 8.4, 9.2, 9.8], "RPBE": [-0.42, 0.43, 8.4, 9.2, 9.8], "bonds_at_the_saddle": "Ir–F 2.54 Å", "log10_prefactor": 13.0}, {"step": "IrF4* → IrF3* + F*", "rev-vdW-DF2": [-0.56, 0.3, 9.2, 9.8, 10.1], "r²SCAN+rVV10": [-0.58, 0.27, 9.5, 10.0, 10.4], "optB88-vdW": [-0.51, 0.33, 8.9, 9.5, 9.9], "RPBE": [-0.63, 0.32, 8.9, 9.5, 9.9], "bonds_at_the_saddle": "Ir–F 2.14 Å", "log10_prefactor": 12.4}, {"step": "IrF3* → IrF2* + F*", "rev-vdW-DF2": [0.24, 0.56, 7.6, 8.6, 9.3], "r²SCAN+rVV10": [0.44, 0.71, 5.9, 7.2, 8.2], "optB88-vdW": [0.26, 0.57, 7.5, 8.5, 9.3], "RPBE": [0.02, 0.43, 9.0, 9.8, 10.3], "bonds_at_the_saddle": "Ir–F 2.69 Å", "log10_prefactor": 13.5}, {"step": "IrF2* → IrF* + F*", "rev-vdW-DF2": [-0.33, 0.14, 10.7, 10.9, 11.1], "r²SCAN+rVV10": [-0.38, 0.14, 10.7, 11.0, 11.2], "optB88-vdW": [-0.32, 0.13, 10.8, 11.0, 11.2], "RPBE": [-0.25, 0.22, 9.9, 10.3, 10.6], "bonds_at_the_saddle": "Ir–F 2.04 Å", "log10_prefactor": 12.2}, {"step": "IrF* → Ir* + F*", "rev-vdW-DF2": [1.38, 1.38, -1.9, 0.6, 2.4], "r²SCAN+rVV10": [1.44, 1.44, -2.5, 0.1, 2.0], "optB88-vdW": [1.34, 1.34, -1.3, 1.3, 2.9], "RPBE": [1.51, 1.51, -3.3, -0.6, 1.4], "bonds_at_the_saddle": "Ir–F 2.14 Å", "log10_prefactor": 12.8}, {"step": "Ir* → Ir(s)", "reaction_energy_eV": {"rev-vdW-DF2": -1.83, "r²SCAN+rVV10": -1.93, "optB88-vdW": -1.73, "RPBE": -1.72}}]}, {"dose": "N2H4", "sum": "3/2 N2H4(g) + 6 F* → 3/2 N2(g) + 6 HF(g)", "steps": [{"step": "N2H4(g) → N2H4*", "times": "3/2", "rev-vdW-DF2": [-1.73, 0.0, 5.2, 5.1, 5.1], "r²SCAN+rVV10": [-1.99, 0.0, 5.2, 5.1, 5.1], "optB88-vdW": [-1.65, 0.0, 5.2, 5.1, 5.1], "RPBE": [-0.74, 0.0, 5.2, 5.1, 5.1]}, {"step": "N2H4* → NH2NH* + H*", "times": "3/2", "rev-vdW-DF2": [-0.33, 0.69, 7.1, 8.1, 8.8], "r²SCAN+rVV10": [-0.4, 0.74, 6.6, 7.7, 8.4], "optB88-vdW": [-0.3, 0.71, 6.9, 7.9, 8.6], "RPBE": [-0.24, 0.72, 6.8, 7.8, 8.5], "bonds_at_the_saddle": "N–H 1.47 Å", "log10_prefactor": 14.1}, {"step": "NH2NH* → NHNH* + H*", "times": "3/2", "rev-vdW-DF2": [0.25, 1.05, 4.2, 5.8, 7.0], "r²SCAN+rVV10": [0.28, 1.14, 3.2, 5.0, 6.3], "optB88-vdW": [0.23, 1.08, 3.9, 5.6, 6.8], "RPBE": [0.18, 1.09, 3.8, 5.5, 6.7], "bonds_at_the_saddle": "N–H 1.48 Å", "log10_prefactor": 15.1}, {"step": "NHNH* → NHN* + H*", "times": "3/2", "rev-vdW-DF2": [-0.06, 0.87, 5.4, 6.8, 7.7], "r²SCAN+rVV10": [-0.12, 0.9, 5.1, 6.5, 7.5], "optB88-vdW": [-0.09, 0.88, 5.3, 6.7, 7.6], "RPBE": [-0.11, 0.89, 5.2, 6.5, 7.5], "bonds_at_the_saddle": "N–H 1.34 Å", "log10_prefactor": 14.4}, {"step": "NHN* → N2* + H*", "times": "3/2", "rev-vdW-DF2": [-0.97, 0.66, 7.2, 8.3, 9.1], "r²SCAN+rVV10": [-1.08, 0.76, 6.1, 7.5, 8.4], "optB88-vdW": [-1.01, 0.64, 7.4, 8.5, 9.3], "RPBE": [-1.17, 0.51, 8.8, 9.7, 10.3], "bonds_at_the_saddle": "N–H 1.07 Å", "log10_prefactor": 14.2}, {"step": "N2* → N2(g)", "times": "3/2", "rev-vdW-DF2": [0.62, 0.62, 9.5, 10.5, 11.2], "r²SCAN+rVV10": [0.77, 0.77, 8.0, 9.3, 10.1], "optB88-vdW": [0.6, 0.6, 9.8, 10.8, 11.4], "RPBE": [0.18, 0.18, 13.0, 13.1, 13.1], "log10_prefactor": 16.0}, {"step": "F* + H* → HF*", "times": "6", "rev-vdW-DF2": [0.08, 0.58, 7.2, 8.2, 8.9], "r²SCAN+rVV10": [0.24, 0.68, 6.2, 7.3, 8.1], "optB88-vdW": [0.11, 0.63, 6.7, 7.8, 8.5], "RPBE": [-0.15, 0.62, 6.9, 7.9, 8.6], "bonds_at_the_saddle": "F–H 1.31 Å", "log10_prefactor": 13.3}, {"step": "HF* → HF(g)", "times": "6", "rev-vdW-DF2": [0.17, 0.17, 11.9, 12.1, 12.2], "r²SCAN+rVV10": [0.22, 0.22, 11.3, 11.6, 11.7], "optB88-vdW": [0.19, 0.19, 11.7, 11.9, 12.0], "RPBE": [0.03, 0.03, 13.0, 13.1, 13.1], "log10_prefactor": 13.5}]}]}, "competing_reactions": {"fastest_steps_of_each_reactant_and_ligand": {"IrF6*": [{"step": "IrF6* → IrF5* + F*", "values": "as above"}, {"step": "IrF6* + H* → IrF5* + HF*", "note": "Its top is the highest of several saddles.", "rev-vdW-DF2": [-0.64, 0.9, 3.7, 5.2, 6.3], "r²SCAN+rVV10": [-0.58, 1.02, 2.3, 4.1, 5.4], "optB88-vdW": [-0.56, 0.95, 3.1, 4.7, 5.9], "RPBE": [-0.44, 1.21, 0.3, 2.5, 4.0], "bonds_at_the_saddle": "Ir–F 2.13 Å, F–H 1.30 Å", "log10_prefactor": 13.1}, {"step": "IrF6* → IrF6(g)", "rev-vdW-DF2": [2.34, 2.34, -8.3, -4.1, -1.2], "r²SCAN+rVV10": [2.91, 2.91, -14.4, -9.1, -5.5], "optB88-vdW": [2.52, 2.52, -10.2, -5.7, -2.6], "RPBE": [1.21, 1.21, 3.7, 5.8, 7.3], "log10_prefactor": 16.5}], "N2H4*": [{"step": "N2H4* + F* → NH2NH* + HF*", "rev-vdW-DF2": [-0.25, 0.0, 13.0, 13.1, 13.1], "r²SCAN+rVV10": [-0.16, 0.09, 13.0, 13.1, 13.1], "optB88-vdW": [-0.2, 0.0, 13.0, 13.1, 13.1], "RPBE": [-0.39, 0.0, 13.0, 13.1, 13.1], "bonds_at_the_saddle": "N–H 2.50 Å, H–F 0.95 Å", "log10_prefactor": 13.1}, {"step": "N2H4* → 2 NH2*", "rev-vdW-DF2": [-1.17, 0.23, 11.1, 11.4, 11.6], "r²SCAN+rVV10": [-1.27, 0.32, 10.1, 10.6, 10.9], "optB88-vdW": [-1.18, 0.18, 11.5, 11.8, 12.0], "RPBE": [-1.12, 0.2, 11.4, 11.6, 11.8], "bonds_at_the_saddle": "N–N 1.89 Å", "log10_prefactor": 13.4}, {"step": "N2H4* → NH2NH* + H*", "values": "as above"}, {"step": "N2H4* → N2H4(g)", "rev-vdW-DF2": [1.73, 1.73, -0.2, 2.8, 4.9], "r²SCAN+rVV10": [1.99, 1.99, -3.1, 0.4, 2.9], "optB88-vdW": [1.65, 1.65, 0.6, 3.5, 5.4], "RPBE": [0.74, 0.74, 10.3, 11.4, 12.2], "log10_prefactor": 18.0}]}, "the_precursor_alone": {"about": "One dose and purge of the precursor on the clean face at 400 °C, in rev-vdW-DF2's simulation.", "gases_given_off_less_taken_up_per_nm2": {"IrF6(g)": -7.8, "IrF4(g)": 7.7, "IrF5(g)": 0.0058}, "left_on_each_nm2": {"F*": 16}, "one_of_its_routes": "IrF6(g) → IrF4(g) + 2 F*", "steps": [{"step": "IrF6(g) → IrF6*", "values": "as above"}, {"step": "IrF6* → IrF5* + F*", "values": "as above"}, {"step": "IrF5* → IrF4* + F*", "values": "as above"}, {"step": "IrF4* → IrF4(g)", "rev-vdW-DF2": [2.69, 2.69, -10.9, -6.0, -2.7], "r²SCAN+rVV10": [2.98, 2.98, -13.9, -8.6, -4.8], "optB88-vdW": [2.75, 2.75, -11.5, -6.6, -3.1], "RPBE": [1.31, 1.31, 3.8, 6.1, 7.7], "log10_prefactor": 17.6}]}, "by_thermodynamics": {"about": "Each reactant's most favourable overall reaction by itself or with the film, whatever its rate, among the calculated solids and this network's gases, by rev-vdW-DF2's free energy at 300 °C.", "IrF6": "none", "N2H4": {"reaction": "N2H4(g) → 2 H2(g) + N2(g)", "electronic energy, and free energy at 200, 300 and 400 °C with each gas at 1 bar, in eV": {"rev-vdW-DF2": [-0.21, -1.88, -2.13, -2.38], "r²SCAN+rVV10": [-0.06, -1.73, -1.98, -2.23], "optB88-vdW": [-0.34, -2.0, -2.25, -2.51], "RPBE": [-0.4, -2.07, -2.32, -2.57]}, "agreement": "The functionals agree on the sign at 300 °C, where they differ by up to 0.34 eV, or 16% of its mean size."}}, "decomposition_in_the_gas": {"method": "Single points in Gaussian bases in our DFT code, on PBE0-D3(BJ) structures, for the single steps that a search with the learned potential OrbMol-v2 found likeliest. Saddles have transition-state theory's rates, and bonds that break without one a ceiling, from rejoining at every collision. The rates are for 10 Pa of the vapour in 100 Pa of N2, and are forward ones alone, so less is lost where the products rejoin. Surfaces, chains and routes of several steps aren't counted, and can be far faster. Against 5 measured rates of silanes' and aluminium alkyls' eliminations at high pressure, the rates were off by a mean factor of 18.1 in ωB97M-V, 19.8 in PBE0-D3(BJ) and 86.0 in r²SCAN-D4. As free-energy barriers, in ωB97M-V, 8 differences between them of over 0.2 eV (0.68 on average) were 29% off, and 100% had the right sign. So ωB97M-V missed our pass mark (tenfold, with differences under 50% off and 85% right in sign). No transition metal's rate was checked, nor the slowing at low pressure. These rates aren't in the simulation.", "IrF6": {"fastest_at_400_°C": "IrF6 → IrF5 + F", "log10 of a ceiling on the calculated channels' forward rate per second at 200, 300 and 400 °C": {"ωB97M-V": [-12.5, -7.4, -4.0], "PBE0-D3(BJ)": [-14.9, -9.2, -5.4], "r²SCAN-D4": [-21.1, -14.2, -9.4], "ωB97M(2)": [-13.8, -8.3, -4.7], "CCSD(T)": [-13.4, -8.0, -4.5]}}, "N2H4": {"fastest_at_400_°C": "N2H4 → 2 NH2", "doubts": ["The total lacks N2H4 → NHNH + H2, which has no rate but may be faster."], "log10 of a ceiling on the calculated channels' forward rate per second at 200, 300 and 400 °C": {"ωB97M-V": [-16.7, -11.6, -8.0], "PBE0-D3(BJ)": [-16.1, -11.1, -7.6], "r²SCAN-D4": [-13.5, -9.0, -5.9], "ωB97M(2)": [-16.8, -11.7, -8.1], "CCSD(T)": [-15.6, -10.7, -7.3]}}}}, "simulated_growth": {"about": "Simulated every 25 °C. Growth is the metal's atoms a nm² in the last cycle, and counts from 0.15. It's unlimited, as in chemical vapour deposition, if it's over 30 or if a dose of the precursor by itself still deposits over a quarter as much after 200 to 1,900 s of it, on the shared steps, which lack any traps or routes that this cycle's add. That deposit may then still be changing, by tenfold or more. What one reactant deposits otherwise is named at about that share, and etching is a net loss of the metal. Such rates assume an endless supply of gas. Self-limited growth needn't be saturated, since the cycle may clear the residues that stop a reactant by itself. A window is where growth is self-limited, the metal's share of the deposit is within 9 at.% of the film's, the precursor doesn't go on depositing with its residues, and no foreign solid is named. One is named only if it's favoured at the end of every dose (in unlimited growth, of the precursor's), among the elements and the incomplete set of compounds, nearly all binary, that were calculated. The face also has to hold over one atom a nm² of each of its foreign elements, even if only in whole ligands, so a solid may be favoured within a window too. Of several, the one that gains most for each of its atoms is named, though another may be more stable. All four functionals put every checked deposition from a halide, a carbonyl or RuO4 too far uphill, by about half of its enthalpy's mean size, so a lack of growth, or etching, may be false even where they agree.", "doubt": "IrF4 leaves as fast as its vapour pressure in the model allows at 75 °C in r²SCAN+rVV10; 50 °C in optB88-vdW. That rate is an upper bound, and the pressure can be several powers of ten off, so any etching, onset or end of growth there is unsure. Up to 400 °C the film is etched as IrF4 in only some functionals (350 to 400 °C in RPBE), so that may be their error. Whether the film grows up to 400 °C in rev-vdW-DF2 is reversed if a metal atom can join or leave the film with one halogen, as at a kink. Near or below the simulated amounts of NH*, DFT's layers rebuild the face or react, so their saturation is unsure, and a real face may go on reacting.", "rev-vdW-DF2": {"outcomes": {"50 to 475 °C": "no growth of Ir", "500 to 650 °C": "self-limited growth"}, "°C": [100, 150, 200, 250, 300, 350, 400], "Ir in a cycle": [0, 0, 0, 0, 0, 0, 0.0092], "Ir from the precursor alone": [0, 0, 0, 0, 0, 0, 0], "at_400_°C_where_the_cycles_give_no_growth": {"left_on_each_nm2": {"N*": 4.4}, "most_limiting_step": "IrF* → Ir* + F*, in the dose and purge of IrF6. Its barrier on the bare face is 1.38 eV. Made ten times faster both ways, it raises the growth a few cycles later from 0.0092 to 0.07, the most of 31 tried that pile up no residue. Over the last 20 of 200 more cycles the mean growth is 0.07 with that haste, and 0.0092 without. It makes a bare adatom, which real growth may not need."}}, "r²SCAN+rVV10": {"outcomes": {"50 to 525 °C": "no growth of Ir", "550 to 650 °C": "self-limited growth"}, "°C": [100, 150, 200, 250, 300, 350, 400], "Ir in a cycle": [0, 0, 0, 0, 0, 0, 0], "Ir from the precursor alone": [0, 0, 0, 0, 0, 0, 0], "at_400_°C_where_the_cycles_give_no_growth": {"left_on_each_nm2": {"N*": 5.3}, "most_limiting_step": "IrF* → Ir* + F*, in the dose and purge of IrF6. Its barrier on the bare face is 1.44 eV. Made ten times faster both ways, it raises the growth a few cycles later from 0.0027 to 0.02, the most of 29 tried that pile up no residue. Over the last 20 of 200 more cycles the mean growth is 0.02 with that haste, and 0.0027 without. It makes a bare adatom, which real growth may not need."}}, "optB88-vdW": {"outcomes": {"50 to 450 °C": "no growth of Ir", "475 to 650 °C": "self-limited growth"}, "°C": [100, 150, 200, 250, 300, 350, 400], "Ir in a cycle": [0, 0, 0, 0, 0, 0, 0.029], "Ir from the precursor alone": [0, 0, 0, 0, 0, 0, 0], "at_400_°C_where_the_cycles_give_no_growth": {"left_on_each_nm2": {"N*": 4.2}, "most_limiting_step": "IrF* → Ir* + F*, in the dose and purge of IrF6. Its barrier on the bare face is 1.34 eV. Made ten times faster both ways, it raises the growth a few cycles later from 0.029 to 0.17, the most of 30 tried that pile up no residue. Over the last 20 of 200 more cycles the mean growth is 0.17 with that haste, and 0.029 without. It makes a bare adatom, which real growth may not need."}}, "RPBE": {"outcomes": {"50 to 325 °C": "no growth of Ir", "350 to 650 °C": "etching"}, "°C": [100, 150, 200, 250, 300, 350, 400], "Ir in a cycle": [0, 0, 0, 0, 0, -0.47, -4.3], "Ir from the precursor alone": [0, 0, 0, 0, 0, -0.47, -4.4], "at_325_°C_where_the_cycles_give_no_growth": {"left_on_each_nm2": {"N*": 4.7}}}, "rev-vdW-DF2, if every adsorbate crowds every other": {"50 to 525 °C": "no growth of Ir", "550 to 650 °C": "self-limited growth"}, "rev-vdW-DF2, if a metal atom can join or leave the film with one halogen, as at a kink": {"50 to 200 °C": "self-limited growth", "225 to 650 °C": "etching"}}, "one_simulated_cycle": {"about": "Cycle 3 of rev-vdW-DF2's simulation at 500 °C, on each nm². Only the largest amounts are given.", "doses": [{"dose": "IrF6", "gases_given_off_less_taken_up": {"IrF6(g)": -7.3, "IrF4(g)": 7.1, "N2(g)": 0.16, "IrF5(g)": 0.011, "F(g)": 0.0078}, "left_after_its_purge": {"F*": 16, "N*": 3.2}}, {"dose": "N2H4", "gases_given_off_less_taken_up": {"H2(g)": 510000, "N2H4(g)": -290000, "N2(g)": 250000, "NH3(g)": 29000, "NHNH(g)": 21000, "HF(g)": 16}, "left_after_its_purge": {"N*": 3.5}}]}, "simulated_window_up_to_400_°C": {"rev-vdW-DF2": "none", "r²SCAN+rVV10": "none", "optB88-vdW": "none", "RPBE": "none", "agreement": "No functional has one.", "rev-vdW-DF2, if every adsorbate crowds every other": "none", "rev-vdW-DF2, if a metal atom can join or leave the film with one halogen, as at a kink": "50 to 200 °C"}}